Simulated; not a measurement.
{"formula": "In2O3", "space_group": "Ia-3", "property": "a dopant's or impurity's charge states, levels and formation energy", "of": {"defect": "Pt on In's site", "site": ["In", "8a", 0, 0, 0]}, "series": ["Guests on In's site in In2O3 (Ia-3)", "Pt on In's site in different crystals"], "results": {"r²SCAN": {"method": {"name": "r²SCAN supercell at one k-point, searched from several starting structures in PBEsol, corrected for its size, and set against HSE06's band edges", "program": "VASP 6.6.1 for the supercells and the alignment of the band edges, and our DFT code for the host's permittivities, gap in HSE06 and competing phases, with our own scripts for the search, the relaxations and the size correction", "known_error": "As it's run here, against 33 measured levels of 4d and 5d metals on a site (21 in Si or Ge), this method was 0.18 eV off on average, or 14% of the gap (35% at worst), and mostly too high, where guessing mid-gap is 26% off. Any that it didn't find in the gap (5) count as at its edge. That passed our mark. The tests of the method as it's run here weren't blind: the calculation, and our rules for which values count, were refined after results on those cases had been seen, though nothing was fitted to them. Formation energies were checked only for 8 interstitial 3d metals in Si, and were 0.43 eV (16%) from measured ones on average, and mostly too low.", "formation_energies": "They are VASP's, and aren't shifted to our DFT code's, since no repeat in that code gave one. Only one of the host's elements is set by our DFT code's formation energy of the host. VASP's PAW files here are lighter, and on 247 binary compounds such files' formation energies differed from our DFT code's by 2% on average, but by up to 0.6 eV an ion in oxides."}, "values": {"stable_charges": null, "transition_levels": null, "formation_energy_with_fermi_level_at_valence_band_top_eV": null, "formation_energy_with_fermi_level_in_mid_gap_eV": null}}, "HSE06": {"method": {"name": "HSE06 supercell at one k-point, with the atoms relaxed from where r²SCAN left them after a search in PBEsol, and also from where the other hybrid did, and corrected for its size", "program": "Our DFT code, after the semilocal runs in VASP 6.6.1, with our own scripts for the search, the relaxations and the size correction", "known_error": "As it's run here, against 33 measured levels of 4d and 5d metals on a site (21 in Si or Ge), this method was 0.12 eV off on average, or 10% of the gap (32% at worst), and mostly too high, where guessing mid-gap is 26% off. Any that it didn't find in the gap (6) count as at its edge. That passed our mark. The tests of the method as it's run here weren't blind: the calculation, and our rules for which values count, were refined after results on those cases had been seen, though nothing was fitted to them."}, "values": {"stable_charges": null, "transition_levels": null}}, "DD-RSH-CAM": {"method": {"name": "DD-RSH-CAM supercell at one k-point, with the atoms relaxed from where r²SCAN left them after a search in PBEsol, and also from where the other hybrid did, and corrected for its size", "program": "Our DFT code, after the semilocal runs in VASP 6.6.1, with our own scripts for the search, the relaxations and the size correction", "known_error": "As it's run here, against 31 measured levels of 4d and 5d metals on a site (21 in Si or Ge), this method was 0.17 eV off on average, or 13% of the gap (32% at worst), and mostly too high, where guessing mid-gap is 25% off. Any that it didn't find in the gap (6) count as at its edge. That passed our mark. It gave no value for 2 more. The tests of the method as it's run here weren't blind: the calculation, and our rules for which values count, were refined after results on those cases had been seen, though nothing was fitted to them."}, "values": {"stable_charges": null, "transition_levels": null}}}, "agreement": "No functional gave this defect settled charges or levels, so there are none to compare.", "explaining_quantities": {"about": "These are for the first supercell, and the charges that came out stable, except those whose energy is only an estimate. Each functional relaxes from the last one's structure, and stops once it's predicted to gain under 8 meV more (16 in r²SCAN, after its first step), so distances may be a few hundredths of an Å off its own minimum, or still the last one's. One k-point can split bonds that should be equal, by as much as 6% for a soft centre in a narrow gap, and so a splitting of that size doesn't show a real distortion. A guest's move off its site may be false too. Orbitals are Kohn–Sham ones at the supercell's one k-point, which misses the band edges, and count from that functional's own valence-band top with no correction for the cell's charge, so they aren't transition levels. The nearest atoms needn't all be bonded.", "host_band_edges_on_r²SCAN's_structure_with_the_mean_potentials_aligned": {"r²SCAN": {"valence_band_top_eV": 0.0, "conduction_band_bottom_eV": 1.66}, "HSE06": {"valence_band_top_eV": -0.75, "conduction_band_bottom_eV": 1.85}}, "r²SCAN": {"moments_and_shares": "within VASP's atomic spheres", "nearest_atoms_of_the_replaced_atom_Å": {"O": [2.18, 2.18, 2.18, 2.18, 2.18, 2.18]}, "by_charge": {"+2": {"is_settled": false, "nearest_atoms_Å": {"O": [2.01, 2.01, 2.02, 2.02, 2.04, 2.04]}, "guest_off_its_site_Å": 0.0, "largest_move_of_a_host_atom_Å": 0.18, "the_cell's_moment_μB": 1, "moment_on_the_guest_μB": 0.29, "highest_filled_orbital": {"eV": -0.02, "percent_on_the_guest": 23}, "lowest_empty_orbital": {"eV": 0.09, "percent_on_the_guest": 32}}, "+1": {"is_settled": false, "nearest_atoms_Å": {"O": [2.04, 2.04, 2.04, 2.04, 2.05, 2.05]}, "guest_off_its_site_Å": 0.01, "largest_move_of_a_host_atom_Å": 0.15, "the_cell's_moment_μB": 0, "highest_filled_orbital": {"eV": 0.15, "percent_on_the_guest": 37}, "lowest_empty_orbital": {"eV": 2.54, "percent_on_the_guest": 1}}}}, "HSE06": {"moments_and_shares": "Hirshfeld's and Voronoi's, in our DFT code", "nearest_atoms_of_the_replaced_atom_Å": {"O": [2.18, 2.18, 2.18, 2.18, 2.18, 2.18]}, "by_charge": {"+2": {"is_settled": false, "nearest_atoms_Å": {"O": [1.95, 1.95, 1.99, 1.99, 2.02, 2.03]}, "guest_off_its_site_Å": 0.0, "largest_move_of_a_host_atom_Å": 0.25, "the_cell's_moment_μB": 1, "moment_on_the_guest_μB": 0.42, "highest_filled_orbital": {"eV": -0.09, "percent_on_the_guest": 8}, "lowest_empty_orbital": {"eV": 1.0, "percent_on_the_guest": 38}}, "+1": {"is_settled": false, "nearest_atoms_Å": {"O": [2.03, 2.03, 2.03, 2.03, 2.03, 2.03]}, "guest_off_its_site_Å": 0.01, "largest_move_of_a_host_atom_Å": 0.16, "the_cell's_moment_μB": 0, "highest_filled_orbital": {"eV": 0.06, "percent_on_the_guest": 23}, "lowest_empty_orbital": {"eV": 3.49, "percent_on_the_guest": 1}}}}, "DD-RSH-CAM": {"moments_and_shares": "Hirshfeld's and Voronoi's, in our DFT code", "nearest_atoms_of_the_replaced_atom_Å": {"O": [2.18, 2.18, 2.18, 2.18, 2.18, 2.18]}, "by_charge": {"+3": {"is_settled": false, "nearest_atoms_Å": {"O": [1.96, 1.96, 1.97, 1.98, 2.01, 2.05]}, "guest_off_its_site_Å": 0.11, "largest_move_of_a_host_atom_Å": 0.4, "the_cell's_moment_μB": 2, "moment_on_the_guest_μB": 0.17, "highest_filled_orbital": {"eV": -0.1, "percent_on_the_guest": 2}, "lowest_empty_orbital": {"eV": 3.14, "percent_on_the_guest": 8}}, "+1": {"is_settled": false, "nearest_atoms_Å": {"O": [2.02, 2.02, 2.02, 2.02, 2.03, 2.03]}, "guest_off_its_site_Å": 0.01, "largest_move_of_a_host_atom_Å": 0.17, "the_cell's_moment_μB": 0, "highest_filled_orbital": {"eV": 0.01, "percent_on_the_guest": 16}, "lowest_empty_orbital": {"eV": 4.59, "percent_on_the_guest": 0}}}}}, "structure": {"host": {"relaxed_in": "r²SCAN", "relaxed_by": "our DFT code", "cell": {"a": 10.157}, "sites": [["In", "8a", 0, 0, 0], ["In", "24d", 0.2839, 0, 0.25], ["O", "48e", 0.0954, 0.1401, 0.6322]], "starting_structure": "a measured one from the Crystallography Open Database"}, "defect_in_r²SCAN": {"supercell_vectors_Å": [[0.0, 0.0, -10.157], [0.0, 10.157, 0.0], [10.157, 0.0, 0.0]], "the_16_nearest_atoms_from_the_guest_by_charge_Å": {"+2, not settled": [["O", 1.32, 1.25, -0.85], ["O", -1.32, -1.25, 0.86], ["O", -1.28, 0.86, -1.3], ["O", 1.28, -0.86, 1.3], ["O", 0.88, -1.32, -1.27], ["O", -0.88, 1.32, 1.28], ["In", 2.55, -2.2, -0.02], ["In", -0.02, 2.55, -2.2], ["In", 0.02, -2.55, 2.2], ["In", 2.2, 0.0, -2.55], ["In", -2.55, 2.2, 0.02], ["In", -2.2, 0.0, 2.55], ["In", -0.03, -2.54, -2.89], ["In", 0.03, 2.54, 2.89], ["In", -2.89, -0.03, -2.54], ["In", 2.89, 0.03, 2.54]], "+1, not settled": [["O", 0.89, -1.32, -1.29], ["O", 1.28, -0.89, 1.32], ["O", -1.33, -1.28, 0.89], ["O", 1.31, 1.29, -0.89], ["O", -0.9, 1.32, 1.28], ["O", -1.29, 0.9, -1.32], ["In", 2.54, -2.19, -0.02], ["In", 0.01, -2.54, 2.19], ["In", 2.19, 0.02, -2.54], ["In", -2.2, -0.01, 2.54], ["In", -0.02, 2.55, -2.2], ["In", -2.55, 2.2, 0.02], ["In", 2.88, 0.03, 2.53], ["In", -0.03, -2.52, -2.88], ["In", -2.54, -2.88, -0.02], ["In", 2.52, 2.89, 0.02]]}}}, "notes": {"on all the methods": ["Charges from +3 to −1 were calculated, in a supercell of 80 atoms whose images lie 10.2 Å apart. There, at one mean-value k-point, away from Γ, VASP relaxed 45 defect structures with PBEsol, and then, with r²SCAN, the best at each charge that the defect held. A relaxation stops, often at its first step in the second functional, once it is predicted to gain under 4 meV more in the first or 8 meV in the second (16 after its first step), and that gain is counted. One that runs out of steps may have up to 50 meV left. The size correction (after Kumagai and Oba) uses a static permittivity of 10.5. Each of two sites of In had its own search through the charges. The numbers here are for the site In1, on which the defect costs least in PBEsol at a charge of +1.", "The levels on the other site are only for information, and are from r²SCAN's energies, counted from HSE06's valence-band top. On In2 it costs 0.76 eV more in mid-gap, and has (+3/+2) at 0.09 eV; (+2/+1) at 0.87 eV; (+1/0) shallow, about 0.026 eV from the conduction-band bottom by a hydrogen-like model.", "Only the nearest neighbours are listed, so longer bonds may be left out.", "An element's sites are numbered in the order in which the structure lists them.", "Every value leaves out spin–orbit coupling, which in r²SCAN hardly changes the host's gap. It is strong in the 5d shell of Pt, so any level or spin that involves that shell is less sure.", "The host was relaxed with its symmetry kept. On a coarser k-mesh that both codes took, VASP's gap with the supercell's PAW files differs from our DFT code's in HSE06 by +0.003 eV (+0.1%), and in DD-RSH-CAM by −0.003 eV (−0.1%).", "DD-RSH-CAM's share of exact exchange comes from the electronic permittivity in r²SCAN, and wasn't made self-consistent. Fitted to the screening in the random-phase approximation on r²SCAN's bands, its inverse range is 1.40 Å⁻¹.", "The search can miss a lower structure. In the quickest 59 settled defects of a random sample, twelve further random starting structures at each charge that they held lowered the least energy at some Fermi level by over 0.1 eV in 8, in r²SCAN's first supercell, and by up to 1.3 eV (26% of that gap). This record's search had no such random structures.", "To scale any error here, 0.1 eV is 3.8% of this crystal's gap in HSE06. The tests and other runs of ours that the methods' notes cite mostly used earlier builds of the programs."], "on r²SCAN": ["The band edges are HSE06's, by our DFT code, 2.6 eV apart, with the top placed by VASP. Aligned by the mean electrostatic potential, HSE06's valence-band top lies 0.75 eV below r²SCAN's, and its conduction-band bottom 0.19 eV above r²SCAN's, whose gap is 1.66 eV with the supercell's settings. Unless it is said below, a deep level stays put while those edges move, so its depth changes by that edge's shift.", "The defect's levels aren't settled, since at a charge of −1 a run didn't finish or didn't settle.", "The study goes on without counting those runs of the defect, so none of the numbers below is settled. That leaves no calculated state at a charge of −1, though one there may be stable. It may lie far lower, so any formation energy below may be far too high, and any charge beyond those that were calculated is a guess. As the Fermi level rises through the gap, the defect's charge goes from +2 to +1, then 0. (+2/+1) lies 0.47 eV above the valence-band top and 2.14 eV below the conduction-band bottom. (+1/0) is shallow: no deeper state of its electron was found, and a hydrogen-like model with a calculated band mass of 0.21 free-electron masses binds it by roughly 0.026 eV.", "At a charge of +1, it has 6 O at 2.04 Å, where In had 6 O at 2.18 Å. At a charge of +2, with one unpaired electron and 30% of the atoms' spin on one Pt, it has 6 O at 2.01 to 2.04 Å, where In had 6 O at 2.18 Å.", "Formation energy, not settled: −0.59 eV with the Fermi level in mid-gap (−2.36 eV at the valence-band top and 0.68 eV at the conduction-band bottom), under the conditions of growth that favour the defect most, with chemical potentials, counted from the elements at 0 K, of 0.00 eV for Pt and −2.76 eV for In, in equilibrium with elemental Pt and solid Pt₂In₂O₇ from the Materials Project. Where the energy is below zero, the defect would form until it had moved the Fermi level.", "At a charge of +2 the defect can capture an electron from the conduction-band bottom, which frees 2.14 eV. Its luminescence isn't settled, since its levels aren't, so these numbers are only for information. The atoms then move, by 0.8 amu^½ Å in mass-weighted distance, and give 0.37 eV to phonons, so the emission peaks at 1.77 eV. Of that relaxation, 0.22 eV is the correction for the cell's size, mostly for the ions' polarisation beyond it. The motion and its forces are only those within the cell. By the forces that set off that motion, the phonons' mean energy is 63 meV, and so the Huang–Rhys factor is 5.8. That makes the band 0.36 eV wide at half its height in the cold, and 0.39 eV at 300 K. The two states' parabolas cross 2.1 eV up, which is the classical barrier to capture without light. Any error in HSE06's gap passes into these energies.", "At a charge of −1 at least one starting structure didn't settle, or moved atoms too far out for this cell, and is left out. Where Pt has a partly filled d or f shell, its levels are less sure, since r²SCAN misplaces such a shell. At a charge of −1 the extra electrons spread widely from each of the search's usual starting structures that settled in PBEsol, whose conduction band lies too low. So three distorted starting structures were relaxed again at a k-point where that band lies 1.64 eV higher. None gave a settled structure with those electrons localised in the gap. A DX centre isn't ruled out.", "The chemical potentials rest on energies at 0 K in r²SCAN, by our DFT code, of the elements, the host and any competing phases, each relaxed within its symmetry and searched for lower magnetic states in small cells. Those phases were picked from lists of known and predicted crystals by earlier calculations and learned potentials' estimates, so one may have been missed. Unmeasured cells that seem to be only the host with a little of the guest weren't counted.", "The potentials depend on a compound of which our lists have no measured structure. If it isn't really so stable, the defect would usually cost less."], "on HSE06": ["The defect's levels aren't settled, since at a charge of −1 a run didn't finish or didn't settle. The study goes on without counting those runs of the defect, so none of the numbers below is settled. That leaves no calculated state at a charge of −1, though one there may be stable. It may lie far lower, so any formation energy below may be far too high, and any charge beyond those that were calculated is a guess.", "Our DFT code then relaxed the perfect cell and five of the defect's structures in HSE06, on the same lattice. The perfect cell's atoms hardly moved. The valence-band top and the gap of 2.61 eV are HSE06's by our DFT code for the crystal's own cell, whose atoms were relaxed likewise, but on a k-mesh and with its symmetry kept. That hardly changed the gap.", "At each structure's end our DFT code searched for a lower electronic state, with the net spin free. The atoms were held in that search, so it can miss a state that is lower only once they have moved. For the states that count it found none more than 0.03 eV lower.", "At a charge of +3 the defect was also relaxed from the structure and spin that it has in DD-RSH-CAM, which gave no clearly lower state that it holds tightly.", "As the Fermi level rises through the gap, the defect's charge goes from +2 to +1, then 0. (+2/+1) lies 0.05 eV above the valence-band top and 2.55 eV below the conduction-band bottom. (+1/0) is shallow: no deeper state of its electron was found, and a hydrogen-like model with a calculated band mass of 0.21 free-electron masses binds it by roughly 0.026 eV.", "Counting from the valence-band top, the study from r²SCAN's energies, in the same gap, has (+2/+1) at 0.47 eV; (+1/0) shallow, about 0.026 eV from the conduction-band bottom by a hydrogen-like model.", "At a charge of +1, it has 6 O at 2.03 Å, where In had 6 O at 2.18 Å. At a charge of +2, with one unpaired electron and 42% of the atoms' spin on one Pt, it has 6 O at 1.95 to 2.03 Å, where In had 6 O at 2.18 Å.", "In HSE06 some of the charge is in a band at a charge of 0, so that state is left out.", "The defect's own relaxation in HSE06 gained 0.28 eV at +3, 0.11 eV at +2 and 0.02 eV at +1.", "At a charge of −1 at least one starting structure didn't settle, or moved atoms too far out for this cell, and is left out. Where Pt has a partly filled d or f shell, its levels are less sure, since its starting structures and spins come from semilocal functionals, and a hybrid too can misplace such a shell. That near the valence-band top, and at so high a charge, (+2/+1) may not lie in the gap at all, given the error of the correction for the cell's size. At a charge of −1 the extra electrons spread widely from each of the search's usual starting structures that settled in PBEsol, whose conduction band lies too low. So three distorted starting structures were relaxed again at a k-point where that band lies 1.64 eV higher. None gave a settled structure with those electrons localised in the gap. A DX centre isn't ruled out.", "These further numbers aren't settled. A state at a charge of 0 isn't counted, since some of the charge is in a band. If it is counted, then by HSE06's own states, at +3, +2, +1 and 0, (+1/0) lies 0.64 eV inside the conduction band. The energy of so spread an electron depends on the cell. At its one k-point, the perfect crystal's lowest empty level lies 0.93 eV above the conduction-band bottom, and the electron gains up to 0.12 eV by exchange with itself."], "on DD-RSH-CAM": ["The defect's levels aren't settled, since at a charge of −1 a run didn't finish or didn't settle. The study goes on without counting those runs of the defect, so none of the numbers below is settled. That leaves no calculated state at a charge of −1, though one there may be stable. It may lie far lower, so any formation energy below may be far too high, and any charge beyond those that were calculated is a guess.", "Our DFT code then relaxed the perfect cell and five of the defect's structures in DD-RSH-CAM, on the same lattice. The perfect cell's atoms moved by up to 0.01 Å, which gained 0.03 eV, and the defect's structures were given the same moves beforehand. The valence-band top and the gap of 3.68 eV are DD-RSH-CAM's by our DFT code for the crystal's own cell, whose atoms were relaxed likewise, but on a k-mesh and with its symmetry kept. That hardly changed the gap. DD-RSH-CAM's share of exact exchange falls from 100% at short range to 23% at long range, which is the inverse of the crystal's electronic permittivity, and is half way between at 0.3 Å.", "At each structure's end our DFT code searched for a lower electronic state, with the net spin free. The atoms were held in that search, so it can miss a state that is lower only once they have moved. For the states that count it found none more than 0.03 eV lower.", "At a charge of +3 the defect was also relaxed from the structure and spin that it has in HSE06, which gave the state that counts, whose gain on relaxing is from there.", "As the Fermi level rises through the gap, the defect's charge goes from +3 to +1, then 0. (+3/+1) lies 0.63 eV above the valence-band top and 3.05 eV below the conduction-band bottom. It takes more than one electron at once, but there the charge +2 lies 0.05 eV higher, so near that a negative U isn't shown. (+1/0) is shallow: no deeper state of its electron was found, and a hydrogen-like model with a calculated band mass of 0.21 free-electron masses binds it by roughly 0.026 eV.", "Counting from the valence-band top, the study from r²SCAN's energies, in HSE06's gap of 2.6 eV, has (+2/+1) at 0.47 eV; (+1/0) shallow, about 0.026 eV from the conduction-band bottom by a hydrogen-like model. That puts (+2/+1) 2.14 eV below HSE06's conduction-band bottom.", "At a charge of +1, it has 6 O at 2.02 Å, where In had 6 O at 2.18 Å. At a charge of +3, with two unpaired electrons and 80% of the atoms' spin on two O, it has 6 O at 1.96 to 2.05 Å, where In had 6 O at 2.18 Å.", "In DD-RSH-CAM some of the charge is in a band at a charge of 0, so that state is left out.", "The defect's own relaxation in DD-RSH-CAM gained 0.70 eV at +3, 0.24 eV at +2 and 0.04 eV at +1.", "At a charge of +3 the defect can capture an electron from the conduction-band bottom, which frees 3.00 eV. Its luminescence isn't settled, since its levels aren't, so these numbers are only for information. The atoms then move, by 4.3 amu^½ Å in mass-weighted distance, and give 0.96 eV to phonons, so the emission peaks at 2.04 eV. Of that relaxation, 0.20 eV is the correction for the cell's size, mostly for the ions' polarisation beyond it. The motion and its forces are only those within the cell. By the forces that set off that motion, the phonons' mean energy is 49 meV, and so the Huang–Rhys factor is 20. That makes the band 0.51 eV wide at half its height in the cold, and 0.59 eV at 300 K. The two states' parabolas cross 1.1 eV up, which is the classical barrier to capture without light. Any error in DD-RSH-CAM's gap passes into these energies. This capture is at the level (+3/+2), 0.67 eV above the valence-band top and 3.00 eV below the conduction-band bottom. That isn't among the levels above, since the state at a charge of +2 misses being stable by 0.05 eV where it comes nearest. In that state, with one unpaired electron and 86% of the atoms' spin on one Pt and two O, it has 6 O at 1.92 to 2.02 Å, where In had 6 O at 2.18 Å.", "At a charge of −1 at least one starting structure didn't settle, or moved atoms too far out for this cell, and is left out. Where Pt has a partly filled d or f shell, its levels are less sure, since its starting structures and spins come from semilocal functionals, and a hybrid too can misplace such a shell. At a charge of −1 the extra electrons spread widely from each of the search's usual starting structures that settled in PBEsol, whose conduction band lies too low. So three distorted starting structures were relaxed again at a k-point where that band lies 1.64 eV higher. None gave a settled structure with those electrons localised in the gap. A DX centre isn't ruled out.", "These further numbers aren't settled. A state at a charge of 0 isn't counted, since some of the charge is in a band. If it is counted, then by DD-RSH-CAM's own states, at +3, +2, +1 and 0, (+1/0) lies 0.38 eV inside the conduction band. The energy of so spread an electron depends on the cell. At its one k-point, the perfect crystal's lowest empty level lies 0.96 eV above the conduction-band bottom, and the electron gains up to 0.41 eV by exchange with itself.", "No charge more positive than +3 was calculated, though it may reach one, so a level may be missing, and the formation energy too high."]}, "run_times": ["HSE06 single point, with a search for lower states, in our DFT code (80 atoms): 14 s on one H100.", "HSE06 relaxation, with a search for lower states, in our DFT code, 5 runs (80 atoms): 13 to 44 s each on one H200.", "HSE06 band edges of the host in our DFT code (40 atoms): 54 s on 16 vCPUs (AMD EPYC).", "HSE06 relaxation of the host's own cell in our DFT code (40 atoms): 105 s on 8 vCPUs (AMD EPYC).", "HSE06 band edges of the host in our DFT code (40 atoms): 225 s on 8 vCPUs (Intel Xeon).", "DD-RSH-CAM single point, with a search for lower states, in our DFT code, 2 runs (80 atoms): 454 to 1,462 s each on 8 vCPUs (AMD EPYC).", "DD-RSH-CAM relaxation, with a search for lower states, in our DFT code (80 atoms): 398 s on 8 vCPUs (AMD EPYC).", "DD-RSH-CAM band edges of the host in our DFT code (40 atoms): 102 s on 16 vCPUs (AMD EPYC).", "DD-RSH-CAM relaxation of the host's own cell in our DFT code (40 atoms): 226 s on 8 vCPUs (Intel Xeon).", "DD-RSH-CAM band edges of the host in our DFT code (40 atoms): 318 s on 8 vCPUs (AMD EPYC).", "DD-RSH-CAM relaxation, with a search for lower states, in our DFT code, 5 runs (80 atoms): 26 to 121 s each on one H200.", "HSE06 relaxation, with a search for lower states, in our DFT code (80 atoms): 44 s on one H100."]}